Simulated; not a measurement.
{"formula": "Sr2SnN2", "space_group": "Cmce", "property": "Mössbauer parameters", "of": {"nucleus": "119Sn"}, "method": {"name": "r²SCAN", "program": "dft", "known_error": "In our tests its isomer shifts missed 27 measured ones by 0.12 mm/s on average, and its splittings were typically a quarter off, and too large for tin(II)."}, "notes": ["The parameters are for atoms at rest. Velocities are for the γ ray of 23.87 keV. The splitting has the sign of eQVzz, for the excited level's tabulated quadrupole moment Q of −132 mb (Stone, IAEA, INDC(NDS)-0833, 2021).", "The isomer shift is against CaSnO₃ or SnO₂, from the density at the nucleus by a straight line that is fitted to the measured shifts of 27 sites. How well it ranks similar crystals hasn't been tested.", "Spin–orbit coupling is left out, which can move the gradients at and beside Sn. In our tests it moved some heavy elements' by next to nothing, and Bi's in Bi₂Se₃ by over half."], "caution": "The crystal's structure or ground state is in some doubt; see the notes after the results.", "values": {"sites": {"Sn": {"isomer_shift_mm_per_s": 1.76, "quadrupole_splitting_mm_per_s": -1.86, "Vzz_1e21_V_per_m2": 22.2, "asymmetry": 0.27, "Vzz_axis": "along a"}}}, "structure": {"cell": {"a": 5.435, "b": 11.75, "c": 12.643}, "sites": [["Sr", "8f", 0, 0.0422, 0.1403], ["Sr", "8f", 0, 0.1414, 0.55], ["Sn", "8f", 0, 0.2433, 0.3153], ["N", "8f", 0, 0.0708, 0.3586], ["N", "8f", 0, 0.1553, 0.949]], "relaxed_in": "r²SCAN", "starting_structure": "a guess, made by putting other elements into another crystal's structure, and relaxing or resizing it with learned potentials"}, "ground_state": {"method": "r²SCAN", "program": "dft", "energy_above_hull_meV_per_atom": 5, "magnetic_order": "none"}, "notes_on_the_results": {"notes": ["By Löwdin's projections, Sn's valence shell holds 1.17 s and 2.20 p electrons, of which the p orbital along the axis of Vzz holds 0.74 electrons, and the two across it 0.73 each on average. These counts move charge from anions to cations, so they compare only between sites with like neighbours, and to about 0.03 electron. In our tests an imbalance of under 0.2 electron followed the gradient poorly. In a few test crystals an s electron was worth about +3.6 mm/s of shift, and a p electron −0.4.", "The remaining notes are on the crystal's structure and ground state.", "The crystal lies 5 meV per atom above another structure of this formula, one built by analogy with a form of Sr₂GeN₂, in space group P4_2/mbc.", "The ground state's bands, in r²SCAN, touch or overlap only slightly, and that functional can close a real gap."]}, "run_times": {"this_property": ["r²SCAN single point with electric field gradients, 2 runs (20 atoms): 14 s (240 k-points) and 22 s (576 k-points) on 16 vCPUs (AMD EPYC).", "r²SCAN single point (20 atoms, 240 k-points): 24 s on 16 vCPUs (AMD EPYC).", "Together these used 16 vCPU-minutes."]}}